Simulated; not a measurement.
{"formula": "BaTi4O9", "space_group": "Pmmn", "property": "the electronic and static permittivities, Born charges and optical vibrations at Γ", "method": {"name": "the dielectric response, starting from the crystal as relaxed in r²SCAN0", "program": "our DFT code", "run_in": "r²SCAN0", "by_quantity": ["birefringence: r²SCAN0, of the electrons alone, at long wavelengths; in size", "refractive index: r²SCAN0, of the electrons alone, at long wavelengths"], "in_general": "Perturbation theory gives the electronic permittivity and, except in most magnets, the Born charges. Where it can't take the ground state's functional, another stands in. Harmonic vibrations give the ions' part. Against measurements, r²SCAN's electronic permittivity was typically 5% off (HSE06's 2%), at worst 31% high or 66% low, and the top frequency 3%. Across 120 crystals, r²SCAN's static permittivity was typically 4% off below 20, and 21% above. Our DFT code gives the electrons' response and force constants. A repeat uses VASP. Our own scripts take slopes where runs give only forces or Berry phases, impose symmetry and sum rules, find the modes, and apply Gonze and Lee's formulas.", "caveats": ["Our DFT code calculated the response to a field and the vibrations at Γ by perturbation theory in r²SCAN0, for the relaxed crystal. The force constants come from a coarser k-mesh than usual, and are corrected by the change that r²SCAN shows between the two. The field's k-mesh was a little too coarse. So the response is corrected by two thirds of the change that r²SCAN shows from that mesh to a converged one, since HSE06's electronic permittivity changed by about that share in our tests.", "Those differ slightly, which adds to the error of any difference between the runs, and can by itself fail a check."]}, "values": {"electronic_permittivity": 4.51, "static_permittivity": 38.0, "refractive_index": 2.125, "birefringence": 0.059, "lowest_optical_vibration_at_Γ_in_cm⁻¹": 52, "highest_vibration_at_Γ_without_the_longitudinal_shift_in_cm⁻¹": 923, "highest_vibration_at_Γ_with_the_longitudinal_shift_in_cm⁻¹": 996}, "structure": {"origin_choice": 2, "cell": {"a": 3.763, "b": 14.491, "c": 6.275}, "sites": [["Ba", "2a", 0.25, 0.25, 0.2128], ["Ti", "4e", 0.25, 0.5377, 0.6953], ["Ti", "4e", 0.25, 0.6285, 0.2477], ["O", "2b", 0.25, 0.75, 0.1605], ["O", "4e", 0.25, 0.0099, 0.3483], ["O", "4e", 0.25, 0.0992, 0.7594], ["O", "4e", 0.25, 0.5954, 0.9376], ["O", "4e", 0.25, 0.6504, 0.5426]], "relaxed_in": "r²SCAN0", "starting_structure": "a calculated one from the Materials Project"}, "notes_on_the_results": {"notes": ["Our DFT code calculated the response to a field and the vibrations at Γ by perturbation theory in r²SCAN0, for the relaxed crystal. The force constants come from a coarser k-mesh than usual, and are corrected by the change that r²SCAN shows between the two. The field's k-mesh was a little too coarse. So the response is corrected by two thirds of the change that r²SCAN shows from that mesh to a converged one, since HSE06's electronic permittivity changed by about that share in our tests. Uncorrected, its mean is 4.46.", "Electronic permittivity ε∞, with the ions held: 4.50 along a, 4.40 along b and 4.65 along c, with a mean of 4.51. Well below the gap and above the vibrations, the mean gives a refractive index of 2.125, and the birefringence is 0.059.", "Born charges in e, as means over directions, with their range over an element's sites: Ba +2.85, Ti +4.97 to +6.13, O −3.09 to −2.64.", "Static permittivity, with the ions free and the cell held: 43.8 along a, 31.5 along b and 38.6 along c, with a mean of 38.0. Of the 33.4 that the ions add to the mean, 4.43 comes from the vibration at 71 cm⁻¹ (kinetic energy 69% Ba, 18% O and 13% Ti), 4.31 from that at 285 cm⁻¹ (53% O and 47% Ti) and 3.92 from that at 150 cm⁻¹ (65% Ti and 35% O). The lowest vibration that adds 0.1 or more is at 62 cm⁻¹ (42% Ti, 40% O and 19% Ba), and adds 1.80. The polar vibrations' mean frequency, weighted by what each adds and taken over inverse squares, is 110 cm⁻¹.", "Optical vibrations at Γ, without the longitudinal shift, run from 52 to 923 cm⁻¹, and number 81. The lowest one's kinetic energy is 92% Ba, and the highest one's 89% O and 11% Ti. With the field that a long polar wave brings, the highest frequency in any direction is 996 cm⁻¹, and that vibration's kinetic energy is 80% O and 20% Ti."]}, "run_times": {"this_calculation": ["Our DFT code, r²SCAN0 DFPT Γ-point phonons with their ground state (28 atoms, 18 k-points): 38 min on 32 vCPUs (Intel Xeon).", "Our DFT code, r²SCAN DFPT Γ-point phonons with their ground state, 2 runs (28 atoms): 36 s (18 k-points) and 48 s (24 k-points) on 16 vCPUs (AMD EPYC).", "Our DFT code, r²SCAN0 single point (28 atoms, 8 k-points): 18 s on 16 vCPUs (AMD EPYC).", "Our DFT code, r²SCAN0 DFPT permittivity and Born charges with their ground state (28 atoms, 8 k-points): 5.2 min on 16 vCPUs (AMD EPYC).", "Our DFT code, r²SCAN DFPT permittivity and Born charges with their ground state (28 atoms, 8 k-points): 39 s on 16 vCPUs (AMD EPYC).", "Our DFT code, r²SCAN DFPT permittivity and Born charges with their ground state (28 atoms, 24 k-points, further k-points of its own for the field's response): 16 s on 16 vCPUs (AMD EPYC).", "Together these used 22 vCPU-hours."]}}